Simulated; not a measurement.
{"formula": "SrYCu2O5", "space_group": "P4/mmm", "property": "magnetic ground state among collinear orders", "method": {"name": "r²SCAN", "program": "dft", "known_error": "On insulators without a U in our tests, it told rightly whether a magnet has a net moment or is an antiferromagnet in 124 of 135, missed measured ordered moments by 0.4 μB on average, and gave an order to 9 of 22 that really have none. Its competing phases and elements may have used any of our builds. Put on one zero, their energies agreed within 0.13 meV per atom in nine of ten, but about one magnetic run in fifty ended in another state."}, "notes": ["The moments are spins alone, and a site's is that within a sphere whose radius is about 0.4 of its atom's shortest bond.", "A label such as O1 counts that element's sites, in the structure's order."], "caution": "Some of these results are doubtful; see the notes after them.", "structure": {"cell": {"a": 3.814, "c": 7.358}, "sites": [["Sr", "1a", 0, 0, 0], ["Y", "1b", 0, 0, 0.5], ["Cu", "2h", 0.5, 0.5, 0.2673], ["O", "1c", 0.5, 0.5, 0], ["O", "4i", 0, 0.5, 0.3064]], "relaxed_in": "r²SCAN", "starting_structure": "a calculated one from the Alexandria database"}, "values": {"magnetic_order": "antiferromagnetic", "kind_of_order_is_decided_in_this_method": true, "net_moment_μB_per_formula_unit": 0.0, "site_moments_μB": {"Cu": [0.64, -0.64], "O1": [0.28, -0.28]}, "list_of_orders": [{"order": "the ground state's order (spins opposed in all of the Cu–Cu pairs at 3.45 Å, all at 3.80 Å and none at 3.96 Å)", "energy_meV_per_magnetic_atom": -71}, {"order": "spins opposed in none of the Cu–Cu pairs at 3.45 Å, all at 3.80 Å and none at 3.96 Å", "energy_meV_per_magnetic_atom": -64}, {"order": "spins opposed in all of the Cu–Cu pairs at 3.45 Å, half at 3.80 Å and none at 3.96 Å (0.3 μB on Cu)", "energy_meV_per_magnetic_atom": -19.2}, {"order": "parallel spins (0.2 to 0.7 μB on Cu)", "energy_meV_per_magnetic_atom": -14.2}, {"order": "parallel spins (0.4 μB on Cu)", "energy_meV_per_magnetic_atom": 0}, {"order": "spins opposed in none of the Cu–Cu pairs at 3.45 Å, all at 3.80 Å and all at 3.96 Å (0.5 μB on Cu)", "energy_meV_per_magnetic_atom": 8.0}]}, "ground_state": {"method": "r²SCAN", "program": "dft", "energy_above_hull_meV_per_atom": 43}, "notes_on_the_results": {"notes": ["By their coarse meshes of k-points, the list's energies can be several meV off.", "Spins are opposed in all of the Cu–Cu pairs at 3.42 Å and in all at 3.81 Å. The spins form (111) layers 1.2 to 1.4 Å apart, two up and two down. The pairs that O bridges at over 140° are Cu–O–Cu at 3.81 Å (163°), all opposed; and Cu–O–Cu at 3.93 Å (180°), all parallel.", "This is the lowest state found from 13 collinear starts. The list's distances and energies, per Cu, are from rougher runs with fewer k-points, on the structure relaxed from parallel spins. With the two compared states relaxed and with the full k-points, this state lies 54 meV per Cu below parallel spins. The list leaves out further states, from −10.1 up.", "The Cu ions lie on a symmetry axis and, by a rough count from the net moment, may have their d level partly filled, and no run started from a Jahn–Teller distortion that alternates from ion to ion. So r²SCAN could have missed a gap that needs such a distortion, or an order of the orbitals or charges.", "Without a U, the gap in r²SCAN of a compound with moments on an open d shell can be several times too narrow."]}}